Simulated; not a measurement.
{"series": "CCN*, on the clean faces of conductors", "what_changes": "the face", "about": "These values are gathered from the members' own records, and the series may have further members that aren't given here. A pair of members is compared in the methods that have both. The methods disagree on it if two put it in opposite orders, each by more than any stated margin, and it's otherwise too close to tell if one is within that margin. Signs are counted likewise. A percentage is null where the mean size is within the margin. Agreement between methods doesn't show that they're right.", "quantities": [{"quantity": "the energy of 2 CH4(g) + NH3(g) → CCN* + 5.5 H2(g), in eV", "methods_and_checks": ["Plane-wave PAW DFT. rev-vdW-DF2 made the structures and vibrations, from starts that learned potentials proposed, and r²SCAN+rVV10, optB88-vdW and RPBE are single points on those structures. optB88-vdW is close kin to rev-vdW-DF2, so their agreement shows little, and RPBE has no dispersion, so it binds large fragments too weakly. A star marks what is adsorbed. Each fragment is alone in its cell on a clean face, where a film that grows is crowded and rough. Energies are electronic, with no zero-point energy unless they say so. Against 9 binding energies of H, O and small molecules on Ru, Rh and Ir, derived from measurements, the mean absolute error was 0.33 eV (29% of the mean size) in rev-vdW-DF2, 0.49 (43%) in r²SCAN+rVV10, 0.33 (29%) in optB88-vdW and 0.29 (25%) in RPBE. In rev-vdW-DF2, all of them were too strong. RPBE's error is mostly that of NH₃ and two alkanes, which it binds too weakly or not at all. In rev-vdW-DF2, 7 differences between them of over 0.2 eV (0.61 on average) were 25% off, and 100% had the right sign. So rev-vdW-DF2 missed our pass mark (0.2 eV and 25%, with differences under 50% off and 85% right in sign). Trends between faces are barely tested. No measured case had a halogen, a precursor or a large ligand, or was on Mo or a compound. No measured case had B, Si, P, a bare cluster or a C–C scission, and the error in an energy of formation grows with each atom."], "members": [{"member": "Al₃Sc(111)", "rev-vdW-DF2": 3.26, "r²SCAN+rVV10": 3.63, "optB88-vdW": 3.07, "RPBE": 4.14}, {"member": "Al₃Ta(110)", "rev-vdW-DF2": 3.61, "r²SCAN+rVV10": 4.15, "optB88-vdW": 3.43, "RPBE": 4.37}, {"member": "Al₃Ti(110)", "rev-vdW-DF2": 2.89, "r²SCAN+rVV10": 3.32, "optB88-vdW": 2.72, "RPBE": 3.86}, {"member": "C54-TiSi₂(111)", "note": "It moves an atom of the slab by 0.76 Å, so it doesn't simply lie on the face as that was cut.", "rev-vdW-DF2": 3.4, "r²SCAN+rVV10": 4.0, "optB88-vdW": 3.32, "RPBE": 4.52}, {"member": "CoAl(110)", "rev-vdW-DF2": 3.86, "r²SCAN+rVV10": 4.3, "optB88-vdW": 3.77, "RPBE": 4.4}, {"member": "CoSi(100)", "rev-vdW-DF2": 4.24, "r²SCAN+rVV10": 4.59, "optB88-vdW": 4.14, "RPBE": 5.08}, {"member": "CoSi₂(111)", "rev-vdW-DF2": 4.57, "r²SCAN+rVV10": 5.04, "optB88-vdW": 4.46, "RPBE": 5.26}, {"member": "CsCl-type RuSi(110)", "rev-vdW-DF2": 4.54, "r²SCAN+rVV10": 5.1, "optB88-vdW": 4.42, "RPBE": 5.22}, {"member": "Ir(111)", "rev-vdW-DF2": 3.62, "r²SCAN+rVV10": 4.03, "optB88-vdW": 3.55, "RPBE": 4.2}, {"member": "Ir(211)", "rev-vdW-DF2": 3.45, "r²SCAN+rVV10": 3.74, "optB88-vdW": 3.46, "RPBE": 4.38}, {"member": "IrAl(110)", "rev-vdW-DF2": 4.57, "r²SCAN+rVV10": 5.15, "optB88-vdW": 4.45, "RPBE": 5.18}, {"member": "IrSi(011)", "rev-vdW-DF2": 4.52, "r²SCAN+rVV10": 4.94, "optB88-vdW": 4.49, "RPBE": 5.36}, {"member": "MnP-type RhSi(011)", "rev-vdW-DF2": 4.72, "r²SCAN+rVV10": 5.26, "optB88-vdW": 4.6, "RPBE": 5.53}, {"member": "Mo₃Si(110)", "rev-vdW-DF2": 3.97, "r²SCAN+rVV10": 4.49, "optB88-vdW": 3.88, "RPBE": 4.8}, {"member": "NbSi₂(10-12)", "note": "It moves an atom of the slab by 1.07 Å, so it doesn't simply lie on the face as that was cut.", "rev-vdW-DF2": 2.96, "r²SCAN+rVV10": 3.48, "optB88-vdW": 2.87, "RPBE": 4.04}, {"member": "NiAl(110)", "rev-vdW-DF2": 4.45, "r²SCAN+rVV10": 4.93, "optB88-vdW": 4.3, "RPBE": 5.02}, {"member": "NiSi(111)", "rev-vdW-DF2": 3.42, "r²SCAN+rVV10": 3.62, "optB88-vdW": 3.37, "RPBE": 4.5}, {"member": "NiSi₂(111)", "rev-vdW-DF2": 4.6, "r²SCAN+rVV10": 5.1, "optB88-vdW": 4.47, "RPBE": 5.3}, {"member": "Pt(111)", "rev-vdW-DF2": 3.83, "r²SCAN+rVV10": 4.17, "optB88-vdW": 3.75, "RPBE": 4.42}, {"member": "PtSi(011)", "rev-vdW-DF2": 4.69, "r²SCAN+rVV10": 4.97, "optB88-vdW": 4.55, "RPBE": 5.25}, {"member": "Rh(111)", "rev-vdW-DF2": 3.7, "r²SCAN+rVV10": 4.1, "optB88-vdW": 3.62, "RPBE": 4.28}, {"member": "Rh(211)", "rev-vdW-DF2": 3.23, "r²SCAN+rVV10": 3.5, "optB88-vdW": 3.27, "RPBE": 4.26}, {"member": "RhAl(110)", "rev-vdW-DF2": 4.77, "r²SCAN+rVV10": 5.26, "optB88-vdW": 4.6, "RPBE": 5.34}, {"member": "Ru(0001)", "rev-vdW-DF2": 3.51, "r²SCAN+rVV10": 3.92, "optB88-vdW": 3.41, "RPBE": 4.09}, {"member": "Ru(10-15)", "rev-vdW-DF2": 2.57, "r²SCAN+rVV10": 2.81, "optB88-vdW": 2.62, "RPBE": 3.58}, {"member": "RuAl(100)", "rev-vdW-DF2": 3.75, "r²SCAN+rVV10": 4.31, "optB88-vdW": 3.57, "RPBE": 4.41}, {"member": "TaSi₂(10-12)", "note": "It moves an atom of the slab by 0.92 Å, so it doesn't simply lie on the face as that was cut.", "rev-vdW-DF2": 3.07, "r²SCAN+rVV10": 3.49, "optB88-vdW": 2.96, "RPBE": 4.1}, {"member": "tetragonal MoSi₂(112)", "rev-vdW-DF2": 3.55, "r²SCAN+rVV10": 3.96, "optB88-vdW": 3.49, "RPBE": 4.28}, {"member": "tetragonal WSi₂(112)", "rev-vdW-DF2": 3.53, "r²SCAN+rVV10": 3.91, "optB88-vdW": 3.48, "RPBE": 4.27}, {"member": "γ-TiAl(110)", "rev-vdW-DF2": 2.39, "r²SCAN+rVV10": 2.87, "optB88-vdW": 2.3, "RPBE": 3.56}, {"member": "δ-Ni₂Si(100)", "rev-vdW-DF2": 4.65, "r²SCAN+rVV10": 5.05, "optB88-vdW": 4.61, "RPBE": 5.34}, {"member": "θ-CuAl₂(001)", "rev-vdW-DF2": 3.13, "r²SCAN+rVV10": 3.54, "optB88-vdW": 2.89, "RPBE": 3.76}], "agreement": {"margin": 0.05, "all methods but RPBE": {"on_each_member's_sign": {"agree": 32, "disagree": 0}, "on_each_pair's_order": {"agree": 433, "disagree": 15, "too_close_to_tell": 48}}, "all methods": {"on_each_member's_sign": {"agree": 32, "disagree": 0}, "on_each_pair's_order": {"agree": 395, "disagree": 50, "too_close_to_tell": 51}}, "r²SCAN+rVV10 against rev-vdW-DF2": {"on_each_member's_sign": {"agree": 32, "disagree": 0}, "on_each_pair's_order": {"agree": 448, "disagree": 9, "too_close_to_tell": 39}, "mean_difference": 0.428, "mean_absolute_difference_as_percent_of_the_mean_size": 11.3, "mean_absolute_difference_in_changes_between_members_as_percent_of_their_mean_size": 15.0}, "optB88-vdW against rev-vdW-DF2": {"on_each_member's_sign": {"agree": 32, "disagree": 0}, "on_each_pair's_order": {"agree": 457, "disagree": 2, "too_close_to_tell": 37}, "mean_difference": -0.0978, "mean_absolute_difference_as_percent_of_the_mean_size": 2.8, "mean_absolute_difference_in_changes_between_members_as_percent_of_their_mean_size": 9.3}, "RPBE against rev-vdW-DF2": {"on_each_member's_sign": {"agree": 32, "disagree": 0}, "on_each_pair's_order": {"agree": 414, "disagree": 34, "too_close_to_tell": 48}, "mean_difference": 0.784, "mean_absolute_difference_as_percent_of_the_mean_size": 20.7, "mean_absolute_difference_in_changes_between_members_as_percent_of_their_mean_size": 28.4}}}]}